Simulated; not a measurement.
{"formula": "K6Br5F", "space_group": "C2/m", "property": "refractive index and optical absorption", "method": {"name": "r²SCAN+rVV10 by independent particles, moved to HSE06's gap, without excitons, local fields, phonons or spin–orbit coupling", "program": "dft", "known_error": "In our tests on 54 crystals with direct gaps over 1.2 eV, it missed the refractive index measured below the gap by 3% on average, while Abbe numbers were about a quarter too high, and absorption near the edge was often only half the measured."}, "notes": ["The onsets rest on HSE06's gap, which is too narrow in such halides, and leave out excitons, which lower a real edge and so take back part of that error. In our tests on five, that gap lay from 1.5 eV under the measured edge of absorption to 0.3 above it.", "The remaining notes are on the crystal's structure and ground state.", "The gap of a halide in r²SCAN+rVV10 is typically 25 to 35% too narrow, by our tests."], "caution": "Some of these results are doubtful; see the notes after them.", "values": {"refractive_index_at_long_wavelengths": 1.6, "electronic_permittivity": 2.55, "refractive_index_at_589_nm": 1.62, "birefringence_at_long_wavelengths": 0.001, "birefringence_at_589_nm": 0.001, "abbe_number": 40, "onset_of_direct_absorption_at_1_per_μm_eV": 5.63, "onset_above_band_gap_eV": 0.03, "onset_of_direct_absorption_at_10_per_μm_eV": 6.61, "direct_absorption_at_589_nm_per_μm": 0, "efficiency_of_an_ideal_solar_cell_0.5_μm_thick_by_direct_absorption_percent": 0.0}, "structure": {"cell": {"a": 7.797, "b": 13.476, "c": 7.753, "beta": 109.71}, "sites": [["K", "4i", 0.2794, 0, 0.7308], ["K", "8j", 0.2278, 0.349, 0.731], ["Br", "2a", 0, 0, 0], ["Br", "4g", 0, 0.3257, 0], ["Br", "4h", 0, 0.1656, 0.5], ["F", "2d", 0, 0.5, 0.5]], "relaxed_in": "r²SCAN+rVV10", "starting_structure": "a calculated one from the Alexandria database"}, "ground_state": {"method": "r²SCAN+rVV10", "program": "dft", "energy_above_hull_meV_per_atom": 46, "magnetic_order": "none"}, "notes_on_the_results": {"notes": ["Every transition is moved up by 0.67 eV, which makes the least direct gap 5.59 eV, as in HSE06. That is also its band gap.", "The transition across r²SCAN+rVV10's least direct gap, at Γ, is allowed: its Kane energy 2|p|²/m is 3.51 eV, as a mean over polarisations. That is summed over the 2 transitions within about 0.03 eV of the lowest. Another strong transition lies only 0.05 eV higher, and isn't counted.", "The polarisations' onsets lie close together: their spread, from where one reaches 1 per μm to where all do, is 0.05 eV.", "Up to 13 eV, the mean ε₂, smoothed by 0.1 eV, has peaks of 4.2 at 8.3 eV and 4.0 at 11.2 eV.", "Spin–orbit coupling, which is left out, narrows the least direct gap by 0.16 eV, and may move the onsets by as much."]}, "run_times": {"this_property": ["HSE06 single point with band energies (12 atoms, 20 k-points, bands at 3 k-points): 12 s on 16 vCPUs (Intel Xeon).", "r²SCAN+rVV10 single point with independent-particle optics (12 atoms, 60 k-points, 115 bands, k·p interpolation between the k-points): 65 s on 4 vCPUs (Intel Xeon).", "r²SCAN+rVV10 single point with independent-particle optics (12 atoms, 60 k-points, 1 k-point for the optics, 37 empty bands): 39 s on 4 vCPUs (Intel Xeon).", "Together these used 10 vCPU-minutes."]}}